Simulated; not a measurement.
{"formula": "Cs2Th(SH)2S2", "space_group": "P-1", "property": "band gap", "method": {"name": "HSE06, without phonons or spin–orbit coupling, but for the values that name the coupling", "program": "dft", "known_error": "In our tests on 150 semiconductors to which it gave 1 to 4 eV, HSE06 missed the measured gap by 0.3 eV on average, and was up to about 1 eV too narrow in ionic ones."}, "notes": ["HSE06's band edges were sought on its k-mesh, at points where the ground state's bands lie at or near their edges, and where its own levels pointed to a narrower gap. So a place that symmetry doesn't fix is usually taken from those bands, and is only rough.", "The change that spin–orbit coupling makes to the gap is from HSE06 made self-consistent with it.", "Coordinates of k are in the reciprocal axes of the conventional cell."], "structure": {"cell": {"a": 4.118, "b": 7.56, "c": 9.081, "alpha": 112.73, "beta": 102.71, "gamma": 91.06}, "sites": [["Cs", "2i", 0.1449, 0.6307, 0.2798], ["Th", "1a", 0, 0, 0], ["H", "2i", 0.1453, 0.8905, 0.6543], ["S", "2i", 0.174, 0.167, 0.3554], ["S", "2i", 0.4963, 0.757, -0.0006]], "relaxed_in": "r²SCAN+rVV10", "starting_structure": "a calculated one from the Alexandria database"}, "values": {"band_gap_eV": 3.51, "gap_type": "indirect", "valence_top_at": "near k = (0.24, 0, 0)", "conduction_bottom_at": "zone-boundary point k = (0, 0, 0.5)", "least_direct_gap_eV": 3.65, "least_direct_gap_at": "zone-boundary point k = (0, 0, 0.5)", "band_gap_with_spin_orbit_eV": 3.49, "least_direct_gap_with_spin_orbit_eV": 3.65}, "ground_state": {"method": "r²SCAN+rVV10", "program": "dft", "energy_above_hull_meV_per_atom": 32, "band_gap_eV": 3.01, "band_gap_with_spin_orbit_eV": 2.99, "magnetic_order": "none"}, "run_times": {"this_property": ["HSE06 single point with band energies, 2 runs (9 atoms): 10 s (16 k-points, bands at 1 k-point) and 12 s (30 k-points, bands at 7 k-points) on 16 vCPUs (Intel Xeon).", "HSE06+SOC single point with band energies (9 atoms, 16 k-points, bands at 1 k-point): 23 s on 16 vCPUs (AMD EPYC).", "Together these used 12 vCPU-minutes."]}}